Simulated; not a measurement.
{"formula": "W3Rh3Pt2", "space_group": "Pmmm", "property": "relaxed structure and formation energy", "method": {"name": "r²SCAN", "program": "dft", "known_error": "On alloys and other crystals with few anions or none in our tests, it missed measured formation enthalpies by 0.05 eV per atom and volumes by 1.5% on average. Its competing phases and elements may have used any of our builds. Put on one zero, their energies agreed within 0.13 meV per atom in nine of ten, but about one magnetic run in fifty ended in another state."}, "notes": ["A learned potential took the relaxation's first steps, and DFT finished it. No distortion of lower symmetry was looked for, except any that an order of spins or orbitals brings, so the crystal may be unstable against one.", "The values with spin–orbit coupling rest on a further run, with no atom moved. All the others leave it out.", "The hull is built from a list of measured and predicted phases of these elements, in the same method. Most of those were relaxed by a learned potential and then loosely by DFT, which in a few left the potential's cell as it was.", "In our tests the cohesive energies of 22 transition metals missed by 0.4 eV per atom on average, and a compound carries its elements' errors in proportion.", "The states at the Fermi level are averaged over about 0.1 eV.", "A label such as W1 counts that element's sites, in the structure's order.", "The formation energy is relative to bcc W, fcc Rh and fcc Pt.", "Our list of phases has no other structure of this formula, so none was compared."], "values": {"formation_energy_eV_per_atom": -0.205, "energy_above_hull_meV_per_atom": 74, "cohesive_energy_eV_per_atom": 6.65, "band_gap_eV": 0.0, "states_at_fermi_level_per_eV_per_atom": 0.58, "unenhanced_sommerfeld_coefficient_mJ_per_K2_per_mol_of_atoms": 1.37, "density_g_per_cm3": 17.65, "volume_Å3_per_atom": 14.71, "magnetic_order": "none", "formation_energy_with_spin_orbit_eV_per_atom": -0.197, "band_gap_with_spin_orbit_eV": 0.0, "states_at_fermi_level_with_spin_orbit_per_eV_per_atom": 0.6, "dimensions_of_bonding": 3, "is_polar": false, "nearest_neighbours_Å": {"Rh–Pt": 2.71, "W–W": 2.71, "W–Rh": 2.72}, "neighbours": {"W1": "4 W at 2.71 Å, 4 Pt at 2.76 Å and 4 Rh at 2.78 Å [cuboctahedron]", "W2": "2 W at 2.71 Å, 6 Rh (2 at 2.72, 2 at 2.75 and 2 at 2.76 Å) and 4 Pt at 2.78 Å [cuboctahedron]", "Rh1": "4 W at 2.72 Å, 4 Pt at 2.76 Å and 4 Rh at 2.78 Å [cuboctahedron]", "Rh2": "4 Pt at 2.71 Å and 8 W (4 at 2.75 and 4 at 2.78 Å) [cuboctahedron]", "Rh3": "4 Pt at 2.72 Å, 4 W at 2.76 Å and 4 Rh at 2.78 Å [cuboctahedron]", "Pt": "6 Rh (2 at 2.71, 2 at 2.72 and 2 at 2.76 Å) and 6 W (2 at 2.76 and 4 at 2.78 Å) [cuboctahedron]"}, "shortest_distances_of_other_pairs_Å": {"Pt–Pt": 3.8}, "lowest_mixture_of_other_formulas": [{"formula": "WRh2", "space_group": "Pnma", "share_of_atoms": 0.562, "formation_energy_eV_per_atom": -0.264, "structure_is_from": "Alexandria"}, {"formula": "WPt2", "space_group": "Immm", "share_of_atoms": 0.375, "formation_energy_eV_per_atom": -0.348, "structure_is_from": "the Materials Project"}, {"formula": "W", "share_of_atoms": 0.062}], "energy_above_that_mixture_meV_per_atom": 74}, "structure": {"cell": {"a": 3.869, "b": 3.991, "c": 7.621}, "sites": [["W", "1a", 0, 0, 0], ["W", "2s", 0.5, 0, 0.2492], ["Rh", "1c", 0, 0, 0.5], ["Rh", "1f", 0.5, 0.5, 0], ["Rh", "1h", 0.5, 0.5, 0.5], ["Pt", "2r", 0, 0.5, 0.2493]], "relaxed_in": "r²SCAN", "before_relaxation": {"source": "a calculated one from the Alexandria database", "space_group": "Pmmm", "cell": {"a": 3.898, "b": 4.022, "c": 7.691}, "sites": [["W", "1a", 0, 0, 0], ["W", "2s", 0.5, 0, 0.249], ["Rh", "1c", 0, 0, 0.5], ["Rh", "1f", 0.5, 0.5, 0], ["Rh", "1h", 0.5, 0.5, 0.5], ["Pt", "2r", 0, 0.5, 0.2491]]}}, "notes_on_the_results": {"notes": ["No lower state came from starting with parallel or opposed spins."]}, "run_times": {"relaxation_and_ground_state": ["The learned potential PET-MAD, first guess at the structure, which DFT may not use (8 atoms): 13 s on 4 vCPUs (Intel Xeon).", "r²SCAN single point, 9 runs (8 atoms): from 8 s (320 k-points, light settings) to 18 s (800 k-points) on 4 vCPUs (AMD EPYC), summing to 1.8 min.", "r²SCAN single point, 4 runs (16 atoms, spin-polarised, light settings): from 11 s to 17 s (both of those: 160 k-points) on 16 vCPUs (AMD EPYC), summing to 55 s.", "r²SCAN relaxation, 2 runs (8 atoms): 7 s (320 k-points, 5 steps) and 9 s (800 k-points, 4 steps) on 16 vCPUs (AMD EPYC).", "r²SCAN single point with band energies (8 atoms, 392 k-points, bands at 330 k-points): 9 s on 16 vCPUs (AMD EPYC).", "r²SCAN single point with density of states (8 atoms, 160 k-points, 1,280-point k-mesh for the density of states): 23 s on 4 vCPUs (AMD EPYC).", "r²SCAN+SOC single point with density of states (8 atoms, 160 k-points, 1,280-point k-mesh for the density of states): 25 s on 16 vCPUs (AMD EPYC).", "Together these used 38 vCPU-minutes."]}}